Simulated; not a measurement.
{"formula": "BaIn(AsO4)2", "space_group": "C2/m", "property": "magnetic ground state among collinear orders", "method": {"name": "r²SCAN", "program": "dft", "known_error": "On oxides and halides that come out as metals without a U in our tests, it told rightly whether a magnet has a net moment or is an antiferromagnet in 25 of 44, and gave moments to 32 of 38 that have no magnetic order. Its competing phases and elements may have used any of our builds. Put on one zero, their energies agreed within 0.13 meV per atom in nine of ten, but about one magnetic run in fifty ended in another state."}, "notes": ["The moments are spins alone, and a site's is that within a sphere whose radius is about 0.4 of its atom's shortest bond.", "A label such as O1 counts that element's sites, in the structure's order.", "r²SCAN can give a metal moments that are too large, or that the real one lacks, and can choose the wrong order."], "caution": "Some of these results are doubtful; see the notes after them.", "structure": {"cell": {"a": 8.408, "b": 5.548, "c": 8.08, "beta": 94.29}, "sites": [["Ba", "2a", 0, 0, 0], ["In", "2c", 0, 0, 0.5], ["As", "4i", 0.3821, 0, 0.713], ["O", "4i", 0.2571, 0, 0.5347], ["O", "4i", 0.305, 0, 0.8971], ["O", "8j", 0.0055, 0.249, 0.2982]], "relaxed_in": "r²SCAN", "starting_structure": "a calculated one from the Alexandria database"}, "values": {"magnetic_order": "ferromagnetic", "kind_of_order_is_decided_in_this_method": false, "net_moment_μB_per_formula_unit": 1.0, "magnetisation_T": 0.062, "site_moments_μB": {"O1": 0.28, "O2": 0.06, "O3": 0.04}, "spin_polarisation_at_fermi_level_percent": -98, "whole_band_gap_of_the_insulating_spin_eV": 4.15, "list_of_orders": [{"order": "parallel spins", "energy_meV_per_magnetic_atom": 0}, {"order": "spins opposed in none of the O1–O1 pairs at 2.83 Å, none at 4.16 Å and all at 8.02 Å", "energy_meV_per_magnetic_atom": 2.3}, {"order": "spins opposed in none of the O1–O1 pairs at 2.83 Å, all at 4.16 Å and none at 8.02 Å", "energy_meV_per_magnetic_atom": 4.5}, {"order": "spins opposed in none of the O1–O1 pairs at 2.83 Å, all at 4.16 Å and all at 8.02 Å", "energy_meV_per_magnetic_atom": 4.9}]}, "ground_state": {"method": "r²SCAN", "program": "dft", "energy_above_hull_meV_per_atom": 117}, "notes_on_the_results": {"notes": ["By their coarse meshes of k-points, the list's energies can be several meV off.", "The polarisation is averaged over about 0.1 eV, and is negative since it favours the minority spin.", "The magnetic order is undecided, since the lowest states are too close to rank with confidence. One of them has opposed spins and no net moment, and the values are for another.", "This is the lowest state found from 12 collinear starts. The list's distances and energies, per magnetic atom, are from rougher runs with fewer k-points, on the structure relaxed from parallel spins. With the two compared states relaxed and with the full k-points, the best other state lies 2.2 meV per magnetic atom higher. The list leaves out further states, from +5.1 up. The atoms that count as magnetic here are 1/4 of the O.", "The ground state's Fermi level lies about 0.5 eV below a gap of about 3.5 eV, with 1 hole between them for every 12 atoms. It is a half-metal, with its gap in the majority spin. The crystal's carriers and moments are those of holes in its anions' p bands. A functional without exact exchange spreads such holes too far, and so can a hybrid on the same symmetric structure. A real crystal would probably trap them, on single anions or in bonds between two, and not be a magnetic metal."]}}